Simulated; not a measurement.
{"formula": "Li2SeO4·H2O", "space_group": "P2_1", "property": "surface energy and band edges", "of": {"face": "(2 0 -1)", "termination": "2 H (out of O2H2), with O (out of O2H2) at 0.49 Å, O at 1.07 Å, LiO at 2.40 Å, LiSe at 2.63 Å, OH2 (out of O2H2) at 2.80 Å, 2 O at 3.02 Å, 2 O (out of O2H2) at 3.25 Å and LiSe at 3.40 Å beneath it as cut"}, "method": {"name": "r²SCAN on a slab, with HSE06 for the band edges that are marked so", "program": "dft", "known_error": "In our tests on ten faces, ionisation energies were on average 0.4 eV off in HSE06 and 0.8 in r²SCAN, and up to 1.1 and 1.7 too low (MgO), and seven faces' affinities 0.3 and 0.4 eV off on average, and up to 0.9 and 1.2; the surface energy is untested."}, "notes": ["The band edges are the crystal's own, and leave out the face's states in the gap.", "The cut isn't flat, but goes round some atoms.", "The cut breaks 5.0 Li–O (1.92 to 1.96 Å) bonds per nm², besides 10.0 H···O (1.91 to 2.02 Å) hydrogen bonds, for the two new faces together.", "The slab is bare and stoichiometric. A learned potential (PET-OMat) chose its cut and starting positions, from which r²SCAN relaxed it, with its middle held. A reconstruction may have been missed.", "The remaining notes are on the crystal's structure and ground state.", "The gap in r²SCAN is typically 20 to 30% too narrow, by our tests."], "caution": "Some of these results are doubtful; see the notes after them.", "values": {"surface_energy_J_per_m2": 0.35, "ionisation_energy_eV": 7.62, "electron_affinity_eV": 2.52, "ionisation_energy_hse06_eV": 8.54, "electron_affinity_hse06_eV": 2.1, "gap_at_face_eV": 4.7, "filled_surface_states_above_valence_top_eV": 0.4, "tensile_surface_stress_averaged_over_directions_N_per_m": -0.2, "outer_atoms_move_out_from_slab_middle_A": {"H": {"least": -0.44, "greatest": 0.06}}}, "structure": {"cell": {"a": 5.588, "b": 4.98, "c": 8.411, "beta": 107.28}, "sites": [["Li", "2a", 0.0607, 0, 0.3975], ["Li", "2a", 0.1843, 0.5114, 0.003], ["H", "2a", 0.4574, 0.8762, 0.3215], ["H", "2a", 0.5086, 0.115, 0.4509], ["Se", "2a", 0.2175, 0.012, 0.7924], ["O", "2a", 0.0542, 0.1336, 0.6107], ["O", "2a", 0.109, 0.1399, 0.9379], ["O", "2a", 0.1795, 0.6835, 0.7894], ["O", "2a", 0.4085, 0.9549, 0.4133], ["O", "2a", 0.4884, 0.5957, 0.1738]], "relaxed_in": "r²SCAN", "starting_structure": "a measured one from the Crystallography Open Database", "slab": {"atoms": 120, "thickness_A": 16.8, "surface_cell": {"a": 4.98, "b": 16.07, "gamma": 90.0}}}, "ground_state": {"method": "r²SCAN", "program": "dft", "energy_above_hull_meV_per_atom": 2, "magnetic_order": "none"}, "notes_on_the_results": {"notes": ["Relaxing moves H atoms by up to 1.6 Å, so the values are of a face that has rearranged, and may no longer end as it was cut."]}, "run_times": {"this_property": ["The learned potential PET-OMat, first guess at the structure, which DFT may not use (20 atoms): 15 s on 4 vCPUs (Intel Xeon).", "The learned potential PET-OMat, screening and relaxations of candidate slabs, 3 runs (at most 128 atoms): from 3.9 min (1 face) to 20 min (13 faces) on 16 vCPUs (AMD EPYC), summing to 28 min.", "r²SCAN relaxation in a fixed cell, 6 runs (cell with vacuum): from 14 s (40 atoms, 12 k-points, 6 steps) to 52 s (120 atoms, 4 k-points, 7 steps) on 16 vCPUs (AMD EPYC), summing to 2.7 min.", "r²SCAN single point, 7 runs (cell with vacuum): from 12 s (40 atoms, 15 k-points) to 56 s (120 atoms, 10 k-points) on 16 vCPUs (AMD EPYC), summing to 2.7 min.", "r²SCAN single point, 5 runs: from 12 s (20 atoms, 60 k-points) to 26 s (40 atoms, 9 k-points, cell with vacuum) on 4 vCPUs (AMD EPYC), summing to 89 s.", "r²SCAN single point with band energies, 3 runs (cell with vacuum): from 48 s (60 atoms, 20 k-points, bands at 28 k-points) to 1.9 min (120 atoms, 10 k-points, bands at 18 k-points) on 16 vCPUs (AMD EPYC), summing to 3.7 min.", "r²SCAN single point with band energies, 2 runs (20 atoms, bands at 1 k-point): 8 s (24 k-points) and 9 s (36 k-points) on 4 vCPUs (AMD EPYC).", "HSE06 single point with band energies (20 atoms, 24 k-points, bands at 2 k-points): 15 s on 16 vCPUs (AMD EPYC).", "HSE06 single point, 3 runs (cell with vacuum): from 29 s (40 atoms, 6 k-points) to 77 s (80 atoms, 3 k-points) on 16 vCPUs (AMD EPYC), summing to 2.3 min.", "Together these used 11 vCPU-hours.", "These runs were for 3 cuts of its faces together."]}}